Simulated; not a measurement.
{"formula": "YbAuBi", "space_group": "P6_3mc", "property": "relaxed structure and formation energy", "method": {"name": "r²SCAN+rVV10", "program": "dft", "known_error": "On compounds with a large volume per atom in our tests, it missed measured formation enthalpies by 0.06 eV per atom and volumes by 1.7% on average."}, "notes": ["A learned potential took the relaxation's first steps, and DFT finished it. No distortion of lower symmetry was looked for, except any that an order of spins or orbitals brings, so the crystal may be unstable against one.", "The hull is built from a list of measured and predicted phases of these elements, in the same method. Most of those were relaxed by a learned potential and then loosely by DFT, which in a few left the potential's cell as it was.", "In our tests the cohesive energies of 22 transition metals missed by 0.4 eV per atom on average, and a compound carries its elements' errors in proportion.", "Without spin–orbit coupling, which lowers free atoms of Tl, Pb, Bi and Po, the cohesive energy is too high.", "The states at the Fermi level are averaged over about 0.1 eV.", "The formation energy is relative to fcc Yb, fcc Au and rhombohedral Bi.", "A real form can lie above another if it is made at high pressure or temperature. DFT can also misrank two forms, as r²SCAN puts rutile above anatase, and hcp Co above bcc.", "r²SCAN binds trivalent Yb too weakly, by about 0.6 eV for each Yb atom beyond its usual error, and divalent YbCl₂ by 0.4, in our tests against measurement."], "caution": "Some of these results are doubtful; see the notes after them.", "structure": {"cell": {"a": 4.769, "c": 7.71}, "sites": [["Yb", "2a", 0, 0, 0], ["Au", "2b", "1/3", "2/3", 0.1679], ["Bi", "2b", "1/3", "2/3", 0.7754]], "relaxed_in": "r²SCAN+rVV10", "before_relaxation": {"source": "a calculated one from the Materials Project", "space_group": "P6_3mc", "cell": {"a": 4.844, "c": 7.795}, "sites": [["Yb", "2a", 0, 0, 0], ["Au", "2b", "1/3", "2/3", 0.1712], ["Bi", "2b", "1/3", "2/3", 0.7776]]}}, "values": {"formation_energy_eV_per_atom": -0.743, "energy_above_hull_meV_per_atom": 56, "cohesive_energy_eV_per_atom": 3.61, "band_gap_eV": 0.0, "states_at_fermi_level_per_eV_per_atom": 0.25, "unenhanced_sommerfeld_coefficient_mJ_per_K2_per_mol_of_atoms": 0.58, "density_g_per_cm3": 12.66, "volume_Å3_per_atom": 25.31, "magnetic_order": "none", "formation_energy_with_spin_orbit_eV_per_atom": -0.707, "band_gap_with_spin_orbit_eV": 0.0, "states_at_fermi_level_with_spin_orbit_per_eV_per_atom": 0.45, "dimensions_of_bonding": 3, "is_polar": true, "nearest_neighbours_Å": {"Au–Bi": 2.88, "Yb–Au": 3.04}, "neighbours": {"Yb": "6 Au (3 at 3.04 and 3 at 3.76 Å), 6 Bi (3 at 3.25 and 3 at 3.48 Å) and 2 Yb at 3.85 Å", "Au": "4 Bi (3 at 2.88 and 1 at 3.03 Å) and 6 Yb (3 at 3.04 and 3 at 3.76 Å)", "Bi": "4 Au (3 at 2.88 and 1 at 3.03 Å) and 6 Yb (3 at 3.25 and 3 at 3.48 Å)"}, "lowest_mixture_of_other_formulas": [{"formula": "YbAu2", "space_group": "I4/mmm", "share_of_atoms": 0.5, "formation_energy_eV_per_atom": -0.82, "structure_is_from": "the Materials Project"}, {"formula": "YbBi2", "space_group": "Cmcm", "share_of_atoms": 0.5, "formation_energy_eV_per_atom": -0.653, "structure_is_from": "the Materials Project"}], "energy_above_that_mixture_meV_per_atom": -6}, "measured": ["Measured on YbBiAu (F-43m): volume 26.74 Å³/atom (diffraction)."], "notes_on_the_results": {"notes": ["The values with spin–orbit coupling rest on a further run, with no atom moved. All the others leave it out. In our tests on four compounds of Pb, formation energies lay 0.12 eV per atom below measured enthalpies on average without the coupling, and 0.03 below with it. The coupling's change in the states at the Fermi level is only rough, above all near a band's edge, since its tetrahedra aren't corrected for the bands' curvature.", "The crystal lies 56 meV per atom above another structure of this formula, one from our own calculations in space group F-43m. That structure has a formation energy of −0.799 eV per atom and 26.6 Å³ per atom, and is listed with 3 atoms in its primitive cell. On its own mesh of k-points, that structure's gap is zero in r²SCAN+rVV10.", "The relaxed crystal is itself among the listed phases, one from the Materials Project, and the Materials Project or the COD lists a sample in its space group.", "No lower state came from starting with parallel spins.", "It has no gap, as the valence and conduction bands overlap, by at least 0.49 eV. r²SCAN puts ytterbium's filled 4f states too high, which often closes a gap. In that functional the crystal's electrons nearly fill whole bands, so the real one may well be a semiconductor.", "With spin–orbit coupling it has no gap, as the valence and conduction bands overlap by at least 0.12 eV. Without it there is none, as they overlap by at least 0.49 eV. The two overlaps come from different k-points, so a change in them needn't all be the coupling's."]}, "run_times": {"relaxation_and_ground_state": ["r²SCAN+rVV10 single point, 5 runs (6 atoms): from 9 s (320 k-points, light settings) to 47 s (320 k-points, spin-polarised, light settings) on 4 vCPUs, summing to 2.9 min.", "r²SCAN+rVV10 relaxation (6 atoms, 320 k-points, 8 steps): 1.7 min on 4 vCPUs (Intel Xeon 6975P-C).", "r²SCAN+rVV10 single point with band energies, 3 runs (6 atoms, 320 k-points): from 20 s (bands at 9 k-points) to 58 s (bands at 357 k-points) on 4 vCPUs, summing to 2.2 min.", "r²SCAN+rVV10 single point with density of states (6 atoms, 144 k-points, 1,152-point k-mesh for the density of states): 29 s on 4 vCPUs (Intel Xeon Platinum 8488C).", "r²SCAN+rVV10+SOC single point with density of states (6 atoms, 144 k-points, 1,152-point k-mesh for the density of states): 87 s on 16 vCPUs (Intel Xeon).", "r²SCAN+rVV10+SOC single point with band energies (6 atoms, 144 k-points, bands at 9 k-points): 66 s on 4 vCPUs (AMD EPYC 9R45).", "Together these used 57 vCPU-minutes."]}}